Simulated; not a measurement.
{"formula": "V3AsTe3", "space_group": "P6_3/m", "property": "orbital make-up of the electronic states", "method": {"name": "r²SCAN, with Löwdin's projections of the states", "program": "our DFT code", "known_error": "In our tests on 61 crystals, our DFT code and VASP agreed within 0.05 eV on a centre and 1 point on a share nine times in ten, but another choice of orbitals often changes a share by 10 to 60% of itself, and typically moves a centre by 0.1 eV, or by 0.3 for an early metal's d and 0.7 for a metal's p."}, "notes": ["Our DFT code projects the states on free atoms' orbitals, made orthogonal by Löwdin's method, and our own script averages over energy, so counts and shares are approximate.", "A shell's centre is the mean energy of the middle 80% of its filled states, over all its element's atoms, and its marks are the means around their 10% and 90% points. Its count includes its share of the bonds, so a formally empty shell has one too.", "Energies are from the valence-band top, and states are counted down to −17 eV. A shell may have gaps between its marks, so its centre is a mean and needn't be a level. Weight in a distant band can pull a mark far out, and the centre too.", "The shares of the highest filled and the lowest empty state are means over any states that are degenerate with them. Those within 0.3 eV can differ, since a flatter band nearby can outweigh that state.", "The rest of the states lies in shells that aren't named, such as most elements' outer s, or in no orbital, as between the atoms. Most metals' empty p shells aren't projected on, so their neighbours' counts and shares take in part of that weight.", "These states are calculated without spin–orbit coupling, which would split Te 5p.", "The remaining notes are on the crystal's structure and ground state.", "r²SCAN can choose the wrong magnetic order, or give one to a crystal that really has none."], "caution": "The crystal's structure or ground state is in some doubt; see the notes after the results.", "structure": {"cell": {"a": 10.205, "c": 3.775}, "sites": [["V", "6h", 0.5073, 0.1584, 0.25], ["As", "2c", "1/3", "2/3", 0.25], ["Te", "6h", 0.3436, 0.3097, 0.25]], "relaxed_in": "r²SCAN", "starting_structure": "a calculated one, made by putting other elements into a structure from the Materials Project or the Crystallography Open Database and relaxing it with the learned potential PET-OMat"}, "values": {"filled_shells": {"V 3d": {"electrons_per_atom": 3.9, "centre_eV": -1.72, "lower_mark_eV": -4.5, "upper_mark_eV": -0.4}, "As 4s": {"electrons_per_atom": 1.6, "centre_eV": -11.33, "lower_mark_eV": -12.4, "upper_mark_eV": -9.3}, "As 4p": {"electrons_per_atom": 3.9, "centre_eV": -3.46, "lower_mark_eV": -5.4, "upper_mark_eV": -1.4}, "Te 5s": {"electrons_per_atom": 1.8, "centre_eV": -11.24, "lower_mark_eV": -12.1, "upper_mark_eV": -9.0}, "Te 5p": {"electrons_per_atom": 4.4, "centre_eV": -2.88, "lower_mark_eV": -4.8, "upper_mark_eV": -1.1}}, "shares_within_0.3_eV_of_the_valence_band_top_percent": {"V 3d": 65, "Te 5p": 26, "As 4p": 6, "Te 5s": 1, "the rest": 3}, "shares_within_0.3_eV_of_the_conduction_band_bottom_percent": {"V 3d": 83, "Te 5p": 12, "As 4p": 2, "the rest": 2}, "shares_of_the_highest_filled_state_percent": {"V 3d": 50, "Te 5p": 39, "As 4p": 7, "Te 5s": 1, "the rest": 3}, "shares_of_the_lowest_empty_state_percent": {"V 3d": 45, "Te 5p": 45, "As 4p": 8, "the rest": 2}}, "ground_state": {"method": "r²SCAN", "program": "our DFT code", "energy_above_hull_meV_per_atom": 38, "magnetic_order": "antiferromagnetic"}, "notes_on_the_results": {"notes": ["The remaining notes are on the crystal's structure and ground state.", "Without a U, the gap in r²SCAN of a compound with moments on an open d shell can be several times too narrow."]}, "run_times": {"this_property": ["Our DFT code, r²SCAN single point with density of states (14 atoms, 128 k-points, 735-point k-mesh for the density of states, spin-polarised): 1.8 min on 16 vCPUs (AMD EPYC)."]}}